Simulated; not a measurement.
{"formula": "Cd(VO)2(PO4)2", "space_group": "Fdd2", "property": "refractive index and optical absorption", "method": {"name": "r²SCAN+U by independent particles, moved to HSE06's gap, without excitons, local fields, phonons or spin–orbit coupling", "program": "dft", "known_error": "We have no test on magnets, and in our tests on 54 other crystals with direct gaps over 1.2 eV, it missed the refractive index measured below the gap by 3% on average."}, "notes": ["In a magnet one shift for all transitions is crude, and those within an ion's own shell, which colour many such crystals, are missing.", "The onsets share the error of HSE06's gap. In our tests on seven magnetic oxides of Ti or V, HSE06's gap was 0.9 to 2.2 eV wider than the measured one.", "Coordinates of k are in the reciprocal axes of the conventional cell.", "The remaining notes are on the crystal's structure and ground state.", "r²SCAN+U can choose the wrong magnetic order, or give one to a crystal that really has none.", "A U can give moments to a compound with one d electron that really has none, as it does the metal SrVO₃, and VO₂, whose ions really pair."], "caution": "The crystal's structure or ground state is in some doubt; see the notes after the results.", "values": {"refractive_index_at_long_wavelengths": 1.95, "electronic_permittivity": 3.8, "refractive_index_at_589_nm": 2.0, "refractive_index_at_589_nm_by_polarisation": {"along a": 2.09, "along b": 1.9, "along c": 1.99}, "birefringence_at_long_wavelengths": 0.176, "birefringence_at_589_nm": 0.196, "abbe_number": 28, "onset_of_direct_absorption_at_1_per_μm_eV": 3.35, "onset_above_band_gap_eV": 0.14, "onset_of_direct_absorption_at_10_per_μm_eV": 4.76, "direct_absorption_at_589_nm_per_μm": 0, "efficiency_of_an_ideal_solar_cell_0.5_μm_thick_by_direct_absorption_percent": 1.7}, "structure": {"cell": {"a": 11.474, "b": 15.952, "c": 7.174}, "sites": [["Cd", "8a", 0, 0, 0], ["V", "16b", 0.1114, 0.1186, 0.6067], ["P", "16b", 0.0003, 0.2082, 0.9947], ["O", "16b", -0.0005, 0.0824, 0.492], ["O", "16b", 0.012, 0.1496, 0.8272], ["O", "16b", 0.0139, 0.3472, 0.6673], ["O", "16b", 0.1065, 0.2331, 0.4731], ["O", "16b", 0.1098, 0.2646, 0.015]], "relaxed_in": "r²SCAN+U (U = 1 eV on V)", "starting_structure": "a measured one from the Crystallography Open Database"}, "ground_state": {"method": "r²SCAN+U", "program": "dft", "energy_above_hull_meV_per_atom": 0, "magnetic_order": "ferromagnetic", "kind_of_order_is_decided_in_this_method": false}, "notes_on_the_results": {"notes": ["Every transition is moved up by 1.57 eV, which makes the least direct gap 3.25 eV, as in HSE06. The band gap in HSE06 is 3.21 eV, and without phonons nothing is absorbed between the two.", "The transition across r²SCAN+U's least direct gap, at a point near k = (0, 0.56, 0), is weak: its Kane energy 2|p|²/m is 0.01 eV, as a mean over polarisations (0.00 along a, 0.03 along b and 0.01 along c). The first transition at that point whose mean Kane energy is 1 eV or more lies 1.92 eV higher.", "Some polarisation reaches 1 per μm at 3.31 eV, and at 3.46 eV all of them do, a spread of 0.15 eV. By axis, it is first reached at 3.46 eV along a, 3.31 eV along b and 3.37 eV along c.", "Up to 10 eV, the mean ε₂, smoothed, has peaks of 0.21 at 3.6 eV, 3.9 at 6.6 eV and 3.2 at 8.6 eV.", "The remaining notes are on the crystal's structure and ground state.", "The magnetic order is undecided, since the lowest states are too close to rank with confidence.", "The gap depends on the order: in r²SCAN+U and on the same k-points, another state, with opposed spins and no net moment, has a gap that is 0.06 eV wider."]}, "run_times": {"this_property": ["HSE06 single point with band energies (30 atoms, 3×3×3 k-mesh, bands at 7 k-points, spin-polarised): 2.5 min on 16 vCPUs (AMD EPYC).", "r²SCAN+U single point with independent-particle optics, 2 runs (30 atoms, 135 k-points, spin-polarised): 90 s (1 k-point for the optics, 61 empty bands) and 16 min (97 empty bands) on 16 vCPUs (AMD EPYC).", "Together these used 5.4 vCPU-hours."]}}